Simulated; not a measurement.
{"formula": "MgZrPd2Sb2", "space_group": "I-42d", "property": "Mössbauer parameters", "of": {"nucleus": "121Sb"}, "method": {"name": "r²SCAN", "program": "dft", "known_error": "In our tests its isomer shifts missed 16 measured ones by 0.5 mm/s on average, and its quadrupole couplings missed 83 measured ones of various elements, three of them Sb's, by 10% in the median."}, "notes": ["The parameters are for atoms at rest. Velocities are for the γ ray of 37.13 keV. The coupling is eQVzz, for the ground level's tabulated quadrupole moment Q of −543 mb (Stone, IAEA, INDC(NDS)-0833, 2021).", "The isomer shift is against InSb, from the density at the nucleus by a straight line that is fitted to the measured shifts of 16 sites. In our tests that line put InSb itself at +0.47 mm/s, and not at zero. How well it ranks similar crystals hasn't been tested.", "Spin–orbit coupling is left out, which can move the gradients at and beside Sb. In our tests it moved some heavy elements' by next to nothing, and Bi's in Bi₂Se₃ by over half."], "caution": "The crystal's structure or ground state is in some doubt; see the notes after the results.", "values": {"sites": {"Sb": {"isomer_shift_mm_per_s": 1.88, "quadrupole_coupling_mm_per_s": 3.46, "Vzz_1e21_V_per_m2": -7.88, "asymmetry": 0.78, "Vzz_axis": "at right angles to c"}}}, "structure": {"cell": {"a": 6.329, "c": 12.722}, "sites": [["Mg", "4a", 0, 0, 0], ["Zr", "4b", 0, 0, 0.5], ["Pd", "8d", 0.2576, 0.25, 0.125], ["Sb", "8c", 0, 0, 0.2469]], "relaxed_in": "r²SCAN", "starting_structure": "a calculated one from the Open Quantum Materials Database"}, "ground_state": {"method": "r²SCAN", "program": "dft", "energy_above_hull_meV_per_atom": 0, "magnetic_order": "none"}, "notes_on_the_results": {"notes": ["By Löwdin's projections, Sb's valence shell holds 1.61 s and 4.00 p electrons, of which the p orbital along the axis of Vzz holds 1.34 electrons, and the two across it 1.33 each on average. These counts move charge from anions to cations, so they compare only between sites with like neighbours, and to about 0.03 electron. In our tests an imbalance of under 0.2 electron followed the gradient poorly. In a few test crystals an s electron was worth about −19 mm/s of shift, and a p electron +1.", "The remaining notes are on the crystal's structure and ground state.", "Without spin–orbit coupling, a narrow gap in r²SCAN of a compound of Sb, Te, Hg or Tl can be too wide as well as too narrow."]}, "run_times": {"this_property": ["r²SCAN single point with electric field gradients (12 atoms, 147 k-points): 16 s on 4 vCPUs (AMD EPYC).", "r²SCAN single point (12 atoms, 147 k-points): 24 s on 4 vCPUs (AMD EPYC).", "Together these used 2.7 vCPU-minutes."]}}